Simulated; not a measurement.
{"formula": "Sc6GaAl3", "space_group": "P2_1/m", "property": "electric field gradients and quadrupole couplings", "method": {"name": "r²SCAN", "program": "dft", "known_error": "In our tests on 74 crystals, none a known magnet or with a U, 83 quadrupole couplings lay typically 10% from the measured ones, but small ones can be far off, and in four salts with nearly degenerate d orbitals Fe's Mössbauer splittings were mostly 1.6 to 3 times too large."}, "notes": ["The gradients are for atoms at rest. Vzz is the tensor's principal value of largest size. A coupling is the size of eQVzz/h, for the isotope's tabulated quadrupole moment Q (Stone, IAEA, INDC(NDS)-0833, 2021). A site's number counts its element's sites in the structure's order.", "The gradients are those of the magnetic state, whose order, uneven filling of the orbitals or slight distortion can give a site a gradient or an asymmetry that the structure's symmetry forbids. Where it makes a site's atoms differ, the largest is given. An NQR line leaves out the hyperfine field of that order, which would split it."], "caution": "Some of these results are doubtful; see the notes after them.", "structure": {"cell": {"a": 8.372, "b": 4.819, "c": 10.568, "beta": 108.31}, "sites": [["Sc", "2e", 0.0384, 0.25, 0.4169], ["Sc", "2e", 0.2559, 0.25, -0.0003], ["Sc", "2e", 0.3612, 0.25, 0.3295], ["Sc", "2e", 0.4002, 0.25, 0.6229], ["Sc", "2e", 0.6587, 0.25, 0.1937], ["Sc", "2e", 0.8385, 0.25, 0.8323], ["Ga", "2e", 0.5431, 0.25, 0.8979], ["Al", "2e", 0.1103, 0.25, 0.7154], ["Al", "2e", 0.7292, 0.25, 0.5306], ["Al", "2e", 0.9729, 0.25, 0.1246]], "relaxed_in": "r²SCAN", "starting_structure": "a calculated one from the Alexandria database"}, "values": {"sites": {"Sc1": {"Vzz_1e21_V_per_m2": -0.84, "asymmetry": 0.68, "isotope": "45Sc", "quadrupole_coupling_size_MHz": 4.47, "highest_NQR_line_MHz": 0.91}, "Sc2": {"Vzz_1e21_V_per_m2": -0.62, "asymmetry": 0.95, "isotope": "45Sc", "quadrupole_coupling_size_MHz": 3.31, "highest_NQR_line_MHz": 0.64}, "Sc3": {"Vzz_1e21_V_per_m2": -1.6, "asymmetry": 0.98, "isotope": "45Sc", "quadrupole_coupling_size_MHz": 8.51, "highest_NQR_line_MHz": 1.63}, "Sc4": {"Vzz_1e21_V_per_m2": -1.27, "asymmetry": 0.5, "isotope": "45Sc", "quadrupole_coupling_size_MHz": 6.77, "highest_NQR_line_MHz": 1.41}, "Sc5": {"Vzz_1e21_V_per_m2": 0.72, "asymmetry": 0.47, "isotope": "45Sc", "quadrupole_coupling_size_MHz": 3.84, "highest_NQR_line_MHz": 0.804}, "Sc6": {"Vzz_1e21_V_per_m2": 1.3, "asymmetry": 0.62, "isotope": "45Sc", "quadrupole_coupling_size_MHz": 6.93, "highest_NQR_line_MHz": 1.43}, "Ga": {"Vzz_1e21_V_per_m2": 0.83, "asymmetry": 0.47, "isotope": "69Ga", "quadrupole_coupling_size_MHz": 3.45, "highest_NQR_line_MHz": 1.79}, "Al1": {"Vzz_1e21_V_per_m2": 1.23, "asymmetry": 1.0, "isotope": "27Al", "quadrupole_coupling_size_MHz": 4.37, "highest_NQR_line_MHz": 1.16}, "Al2": {"Vzz_1e21_V_per_m2": -1.85, "asymmetry": 0.24, "Vzz_axis": "along b", "isotope": "27Al", "quadrupole_coupling_size_MHz": 6.57, "highest_NQR_line_MHz": 1.95}, "Al3": {"Vzz_1e21_V_per_m2": -1.12, "asymmetry": 0.17, "Vzz_axis": "at 59° to its shortest bond (to Sc)", "isotope": "27Al", "quadrupole_coupling_size_MHz": 3.95, "highest_NQR_line_MHz": 1.18}}}, "ground_state": {"method": "r²SCAN", "program": "dft", "energy_above_hull_meV_per_atom": 47, "magnetic_order": "antiferromagnetic", "kind_of_order_is_decided_in_this_method": false}, "notes_on_the_results": {"notes": ["By Löwdin's projections, Al1's p orbital along the axis of Vzz holds 0.79 electrons, and the two across it 0.88 each on average; Al2's p orbital along the axis of Vzz holds 1.01 electrons, and the two across it 0.89 each on average; Al3's p orbital along the axis of Vzz holds 0.95 electrons, and the two across it 0.83 each on average. These counts move charge from anions to cations, so they compare only between sites with like neighbours, and to about 0.03 electron. In our tests an imbalance of under 0.2 electron followed the gradient poorly.", "At Sc1, Sc2, Sc3, Sc4, Sc5, Sc6 and Ga, a coarser mesh of k-points may change the gradient by up to a quarter, or by 0.04 × 10²¹ V/m² where it is small.", "Where the asymmetry is near 1, Vzz's sign and axis say little.", "The remaining notes are on the crystal's structure and ground state.", "The magnetic order is undecided, since the lowest states are too close to rank with confidence. DFT often gives a metal weak moments that the real one lacks, so this one's may not be real."]}, "run_times": {"this_property": ["r²SCAN single point with electric field gradients, 2 runs (40 atoms, spin-polarised): 3.1 min (70 k-points) and 5.0 min (140 k-points) on 16 vCPUs (AMD EPYC).", "r²SCAN single point (40 atoms, 120 k-points, spin-polarised): 6.0 min on 16 vCPUs (AMD EPYC).", "Together these used 3.8 vCPU-hours."]}}